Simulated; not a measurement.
{"formula": "LiBi4Nb3O14", "space_group": "C2/c", "property": "orbital make-up of the electronic states", "method": {"name": "r²SCAN, with Löwdin's projections of the states", "program": "our DFT code", "known_error": "In our tests on 61 crystals, our DFT code and VASP agreed within 0.05 eV on a centre and 1 point on a share nine times in ten, but another choice of orbitals often changes a share by 10 to 60% of itself, and typically moves a centre by 0.1 eV, or by 0.3 for an early metal's d and 0.7 for a metal's p."}, "notes": ["Our DFT code projects the states on free atoms' orbitals, made orthogonal by Löwdin's method, and our own script averages over energy, so counts and shares are approximate.", "A shell's centre is the mean energy of the middle 80% of its filled states, over all its element's atoms, and its marks are the means around their 10% and 90% points. Its count includes its share of the bonds, so a formally empty shell has one too.", "What a shell has below the lowest energy that is counted, as in the 2s bands of N, O and F, is left out, so its count can be short.", "Energies are from the valence-band top, and states are counted down to −12 eV, or −17 for Bi 6s. A shell may have gaps between its marks, so its centre is a mean and needn't be a level. Weight in a distant band can pull a mark far out, and the centre too.", "The shares of the highest filled and the lowest empty state are means over any states that are degenerate with them. Those within 0.3 eV can differ, since a flatter band nearby can outweigh that state.", "The rest of the states lies in shells that aren't named, such as most elements' outer s, or in no orbital, as between the atoms. Most metals' empty p shells aren't projected on, so their neighbours' counts and shares take in part of that weight.", "These states are calculated without spin–orbit coupling, which would split Bi 6p.", "The remaining notes are on the crystal's structure and ground state.", "With spin–orbit coupling a gap in r²SCAN is usually too narrow, so it needn't be nearer the real one than the gap without."], "caution": "The crystal's structure or ground state is in some doubt; see the notes after the results.", "structure": {"cell": {"a": 13.081, "b": 7.699, "c": 12.184, "beta": 101.71}, "sites": [["Li", "4e", 0, 0.0295, 0.25], ["Bi", "8f", 0.1162, 0.108, 0.0071], ["Bi", "8f", 0.1167, 0.3591, 0.4787], ["Nb", "4e", 0, 0.63, 0.25], ["Nb", "8f", 0.2481, 0.1251, 0.7598], ["O", "8f", 0.0033, 0.3554, 0.9148], ["O", "8f", 0.0174, 0.0911, 0.4105], ["O", "8f", 0.1075, 0.167, 0.7799], ["O", "8f", 0.1114, 0.4665, 0.2707], ["O", "8f", 0.2018, 0.147, 0.5874], ["O", "8f", 0.2036, 0.1463, 0.2173], ["O", "8f", 0.2091, 0.4468, 0.0885]], "relaxed_in": "r²SCAN", "starting_structure": "a measured one from the Crystallography Open Database"}, "values": {"filled_shells": {"Bi 6s": {"electrons_per_atom": 1.8, "centre_eV": -7.9, "lower_mark_eV": -9.7, "upper_mark_eV": -0.6}, "Bi 6p": {"electrons_per_atom": 1.3, "centre_eV": -3.63, "lower_mark_eV": -5.1, "upper_mark_eV": -1.3}, "Nb 4d": {"electrons_per_atom": 2.5, "centre_eV": -3.91, "lower_mark_eV": -5.3, "upper_mark_eV": -1.8}, "O 2p": {"electrons_per_atom": 4.9, "centre_eV": -2.56, "lower_mark_eV": -4.9, "upper_mark_eV": -0.9}}, "shares_within_0.3_eV_of_the_valence_band_top_percent": {"O 2p": 74, "Bi 6s": 17, "Bi 6p": 4, "Nb 4d": 3, "the rest": 2}, "shares_within_0.3_eV_of_the_conduction_band_bottom_percent": {"Nb 4d": 71, "O 2p": 15, "Bi 6p": 10, "the rest": 4}, "shares_of_the_highest_filled_state_percent": {"O 2p": 76, "Bi 6s": 17, "Bi 6p": 4, "Nb 4d": 1, "the rest": 2}, "shares_of_the_lowest_empty_state_percent": {"Nb 4d": 72, "Bi 6p": 14, "O 2p": 10, "the rest": 4}}, "ground_state": {"method": "r²SCAN", "program": "our DFT code", "energy_above_hull_meV_per_atom": 0, "magnetic_order": "none"}, "notes_on_the_results": {"notes": ["The remaining notes are on the crystal's structure and ground state.", "The ground state's band edges weren't searched for again with spin–orbit coupling, so its gap with that may be too wide.", "Without spin–orbit coupling, a wide gap in r²SCAN of an oxide of Bi is typically within about 10% of the measured edge of absorption."]}, "run_times": {"this_property": ["Our DFT code, r²SCAN single point with density of states (44 atoms, 48 k-points, 405-point k-mesh for the density of states): 2.6 min on 16 vCPUs (AMD EPYC)."]}}